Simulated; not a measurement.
{"material": "amorphous Si₀.₈Zr₀.₂O₂ on monolayer WS₂", "family": "amorphous insulators on monolayer channels", "design": {"channel": "WS2", "host": "Si", "guest": "Zr", "share": 0.2, "nitrogen": 0}, "what": "one periodic stack of amorphous Si₀.₈Zr₀.₂O₂ and monolayer WS₂, with two interfaces", "formula": "W12Zr8H8O84S24Si32", "method": "A stack is periodic, with one perfect trigonal prismatic sheet of 12 formula units between the two faces of a film of the insulator. The film was melted and quenched alone by the learned potential PET-MAD, with every mass set to 25 u, and four hydrogens on each face, which extra anions balance (two H₂O in an oxide). Restraints kept it within 21 Å, the anions apart, and each hydrogen on an anion near its face. That potential, with D3's dispersion, laid the sheet on the film and set the stack's height. Then r²SCAN+rVV10 relaxed its atoms for up to about eight steps at Γ, and r²SCAN at one other k-point lined up the sheet and the film's middle by the potentials at their atoms. The insulator's edges are medians over 6 cells of the glass alone, which PET-MAD quenched and r²SCAN relaxed. They are from PBE0 with 1/ε∞ of exact exchange, in one snapshot of PET-MAD's zero-point and 300 K vibrations. The sheet is cut from the 2H crystal, as r²SCAN+rVV10 relaxes that. Its edges are the free sheet's in HSE06, each moved as spin–orbit coupling moves r²SCAN's. The code is our DFT code, but for the crystal, the spin–orbit shifts and the glass's ε∞, which are VASP's.", "check_against_measurements": {"summary": "This method failed its check, against 20 barriers for holes by photoemission on MoS₂ and WS₂ of one or more layers. A change of insulator was 1.31 eV off (root mean square), where 0.5 was allowed and predicting no change gives 1.28. The values were 1.0 eV off, and the worst, one each of TiO₂ and ZnO, 2.5 eV. Three changes of channel on silica were 0.95 eV off, against 0.57. Six conduction edges by internal photoemission were from 0.4 eV too low to 1.4 eV too high. These figures are from before hydrogen was tethered to the anions in the melt. The channel's gap, which the barrier for electrons subtracts, is unchecked, as are the density, the permittivity and the bonds.", "properties": {}}, "caveats": ["The barriers rest on the dipoles of the film's faces, which the potential and the assumed amount of hydrogen set, and the standard errors leave that out. The potential feels no long-range field, and nothing keeps a film unpolarised. So a stack's barriers are for the film's middle, between faces whose own can differ by 2 eV. An insulator that is grown on a sheet may meet it quite differently, and its screening of the sheet's gap isn't included.", "A stack has a gap if r²SCAN gives it over 0.3 eV at its one k-point. The others are averaged in, and the mean is unsound if they are the majority.", "By our own rule, a cell is partly crystallised if its cations' strongest Bragg peak is over half a perfect crystal's. Glassy ones have 0.15 to 0.4 of it, and some lie between.", "The hybrid's gaps of these glasses can miss those of real films by about 2 eV either way. Silica's is 9.9 eV against a measured 8.9 (Afanas'ev and Stesmans, 2000).", "The quick quench leaves defects in some films, such as molecules of water, or silicon with under four anions."], "against_photoemission": "This very pair wasn't compared. In the check's SiO₂ on monolayer WS₂, the barrier for holes is 0.97 eV above one group's measured value. In the check's SiO₂ on multilayer WS₂, the insulator's conduction edge over the channel's valence edge is 0.59 eV above one group's measured value, and the barrier for holes is 0.85 eV above one group's measured value. This design may miss by another amount.", "this_stack": {"electron_barrier_ev": 2.264, "hole_barrier_ev": 4.627, "r2scan_gap_at_one_k_point_ev": 2.476}, "mean_of_all_stacks": {"electron_barrier_ev": 2.551, "hole_barrier_ev": 4.341, "percent_with_a_gap": 100.0}, "partly_crystallised": false, "strongest_bragg_peak_of_the_cations": 0.175, "closest_pair_across_without_hydrogen": {"atoms": "S–O", "angstrom": 2.84}, "hydrogens_on_no_anion": 0, "quench_ps": 13.8, "structure_from_learned_potential": {"lattice_angstrom": [[10.97, 0.0, 0.0], [-5.485, 9.5, 0.0], [0.0, 0.0, 27.492]], "sites_fractional": [["W", 0.1541, 0.6677, 0.0576], ["S", 0.8223, 0.3347, 0.9999], ["S", 0.8199, 0.333, 0.1133], ["W", 0.3197, 0.9987, 0.0559], ["S", 0.9875, 0.6671, 0.0008], ["S", 0.9867, 0.6667, 0.1142], ["W", 0.1532, 0.1662, 0.0566], ["S", 0.8207, 0.8331, 0.9999], ["S", 0.8201, 0.8336, 0.1138], ["W", 0.3213, 0.5005, 0.0573], ["S", 0.9871, 0.1672, 0.0001], ["S", 0.9874, 0.167, 0.1137], ["W", 0.4877, 0.8334, 0.0566], ["S", 0.1553, 0.5022, 0.0016], ["S", 0.1537, 0.5001, 0.1142], ["W", 0.4868, 0.3327, 0.0559], ["S", 0.1527, 0.9994, 0.9997], ["S", 0.1549, 0.0006, 0.1133], ["W", 0.6539, 0.6671, 0.0568], ["S", 0.3197, 0.3339, 0.9999], ["S", 0.321, 0.3325, 0.1132], ["W", 0.8206, 0.9997, 0.0568], ["S", 0.4867, 0.6658, 0.0], ["S", 0.4876, 0.6674, 0.1138], ["W", 0.6542, 0.1667, 0.0561], ["S", 0.3197, 0.8316, 0.9998], ["S", 0.3217, 0.8351, 0.1136], ["W", 0.8208, 0.5002, 0.057], ["S", 0.4873, 0.1663, 0.999], ["S", 0.4855, 0.1645, 0.1117], ["W", 0.9865, 0.8331, 0.0572], ["S", 0.6546, 0.5003, 0.9998], ["S", 0.6528, 0.499, 0.1131], ["W", 0.9873, 0.3333, 0.057], ["S", 0.6545, 0.0001, 0.9996], ["S", 0.6541, 0.0014, 0.1133], ["Si", 0.1588, 0.6883, 0.4439], ["O", 0.4686, 0.6347, 0.7888], ["O", 0.6131, 0.5952, 0.4569], ["Zr", 0.9768, 0.9963, 0.403], ["O", 0.8148, 0.5265, 0.2316], ["O", 0.0376, 0.7296, 0.2769], ["O", 0.8515, 0.6528, 0.601], ["O", 0.6138, 0.7011, 0.3686], ["Si", 0.4045, 0.6875, 0.8338], ["Si", 0.2421, 0.4127, 0.5238], ["O", 0.5761, 0.3203, 0.5932], ["Si", 0.4301, 0.7994, 0.673], ["O", 0.6698, 0.328, 0.2965], ["O", 0.7866, 0.3579, 0.6851], ["O", 0.8914, 0.3266, 0.4347], ["Si", 0.5248, 0.6345, 0.4184], ["O", 0.9295, 0.7427, 0.7481], ["Zr", 0.7421, 0.4467, 0.6309], ["O", 0.0624, 0.8446, 0.5301], ["O", 0.2806, 0.6569, 0.6728], ["O", 0.8733, 0.0985, 0.393], ["Si", 0.956, 0.0614, 0.6109], ["Si", 0.6923, 0.2057, 0.7094], ["Si", 0.0621, 0.7587, 0.7167], ["O", 0.7083, 0.0918, 0.6776], ["O", 0.1935, 0.3802, 0.4677], ["O", 0.9067, 0.1795, 0.6056], ["Zr", 0.9324, 0.2634, 0.7923], ["O", 0.7716, 0.4557, 0.3813], ["Zr", 0.7999, 0.4396, 0.4506], ["Si", 0.0769, 0.1299, 0.8122], ["Si", 0.4111, 0.1595, 0.7441], ["Si", 0.169, 0.8921, 0.2764], ["O", 0.4546, 0.2265, 0.8765], ["O", 0.0592, 0.2029, 0.7625], ["O", 0.2738, 0.1394, 0.7154], ["O", 0.4871, 0.7364, 0.4499], ["O", 0.1547, 0.0369, 0.3746], ["Si", 0.2182, 0.4505, 0.4147], ["O", 0.379, 0.0549, 0.4124], ["O", 0.1916, 0.5836, 0.4124], ["Si", 0.1286, 0.5954, 0.6484], ["O", 0.374, 0.025, 0.7788], ["O", 0.5404, 0.7195, 0.8689], ["O", 0.0037, 0.4456, 0.8254], ["O", 0.2783, 0.7594, 0.4857], ["O", 0.5552, 0.7711, 0.6526], ["O", 0.6238, 0.1754, 0.376], ["O", 0.6453, 0.5412, 0.663], ["O", 0.4501, 0.9203, 0.635], ["O", 0.7758, 0.6358, 0.3121], ["Si", 0.4048, 0.7304, 0.5001], ["Si", 0.8724, 0.6673, 0.2634], ["Si", 0.9854, 0.3499, 0.594], ["Si", 0.413, 0.3024, 0.8342], ["O", 0.0226, 0.6215, 0.6838], ["O", 0.8253, 0.2846, 0.2327], ["O", 0.5998, 0.2835, 0.4587], ["O", 0.2806, 0.0992, 0.6206], ["O", 0.3477, 0.5829, 0.5279], ["O", 0.505, 0.8623, 0.5354], ["Si", 0.7331, 0.3187, 0.348], ["O", 0.0653, 0.4272, 0.6441], ["O", 0.0428, 0.0272, 0.4698], ["O", 0.7475, 0.2032, 0.7641], ["O", 0.5753, 0.0381, 0.4625], ["O", 0.966, 0.1563, 0.8455], ["Si", 0.1837, 0.0555, 0.6678], ["Si", 0.5421, 0.1384, 0.4278], ["Si", 0.103, 0.4982, 0.8742], ["O", 0.5946, 0.2861, 0.205], ["O", 0.0871, 0.6146, 0.9052], ["O", 0.532, 0.1776, 0.7073], ["Si", 0.7025, 0.6501, 0.5075], ["Si", 0.9136, 0.7893, 0.8029], ["Si", 0.5811, 0.6317, 0.8286], ["O", 0.4483, 0.8602, 0.7284], ["O", 0.9759, 0.7231, 0.8423], ["O", 0.8619, 0.7939, 0.2356], ["O", 0.1145, 0.8895, 0.68], ["O", 0.663, 0.1106, 0.5584], ["Si", 0.9308, 0.942, 0.2663], ["O", 0.0126, 0.5984, 0.4744], ["O", 0.2664, 0.9237, 0.3245], ["O", 0.0108, 0.9595, 0.8085], ["O", 0.7451, 0.7171, 0.8135], ["O", 0.8495, 0.9005, 0.3199], ["O", 0.8666, 0.7865, 0.3978], ["O", 0.1562, 0.8052, 0.4091], ["O", 0.9211, 0.0671, 0.2398], ["O", 0.4132, 0.0602, 0.528], ["Si", 0.5372, 0.0239, 0.5201], ["O", 0.0203, 0.044, 0.5611], ["O", 0.8168, 0.8195, 0.5085], ["O", 0.513, 0.4694, 0.8469], ["O", 0.8868, 0.4177, 0.5793], ["O", 0.0567, 0.0888, 0.6569], ["O", 0.3776, 0.8148, 0.8203], ["Zr", 0.6807, 0.6948, 0.6217], ["Si", 0.985, 0.9317, 0.5172], ["O", 0.1359, 0.665, 0.5961], ["O", 0.3145, 0.3246, 0.5415], ["Zr", 0.9884, 0.6485, 0.5503], ["O", 0.6082, 0.6248, 0.5558], ["O", 0.7841, 0.5598, 0.5086], ["Si", 0.7285, 0.3567, 0.2414], ["O", 0.2636, 0.5595, 0.856], ["O", 0.4642, 0.292, 0.7799], ["Si", 0.9325, 0.2639, 0.3879], ["O", 0.2612, 0.9126, 0.2279], ["O", 0.0959, 0.9913, 0.2738], ["O", 0.2384, 0.2197, 0.8326], ["O", 0.1829, 0.7745, 0.7544], ["O", 0.3793, 0.5011, 0.3994], ["O", 0.1026, 0.3315, 0.3795], ["O", 0.0994, 0.3758, 0.5529], ["O", 0.0591, 0.3667, 0.9106], ["Zr", 0.3933, 0.2043, 0.5649], ["Si", 0.7705, 0.7462, 0.3497], ["Zr", 0.6512, 0.9942, 0.6158], ["O", 0.8738, 0.3057, 0.3391], ["Si", 0.347, 0.8683, 0.7692], ["O", 0.8023, 0.9197, 0.6172], ["Si", 0.2421, 0.9559, 0.3806], ["H", 0.5852, 0.3509, 0.1838], ["H", 0.345, 0.0023, 0.2233], ["H", 0.8846, 0.2943, 0.2602], ["H", 0.8355, 0.0705, 0.2373], ["H", 0.9402, 0.6236, 0.8378], ["H", 0.0283, 0.2763, 0.8949], ["H", 0.4064, 0.1254, 0.8753], ["H", 0.0857, 0.6917, 0.8887]]}, "structure_after_r2scan": {"lattice_angstrom": [[10.97, 0.0, 0.0], [-5.485, 9.5, 0.0], [0.0, 0.0, 27.492]], "sites_fractional": [["W", 0.1027, 0.6696, 0.0594], ["S", 0.7705, 0.3362, 0.0013], ["S", 0.7694, 0.3358, 0.1152], ["W", 0.2684, 0.0014, 0.0584], ["S", 0.9367, 0.6696, 0.0018], ["S", 0.9353, 0.6692, 0.116], ["W", 0.1025, 0.1689, 0.0588], ["S", 0.7689, 0.8355, 0.0016], ["S", 0.769, 0.8358, 0.116], ["W", 0.2696, 0.5025, 0.0594], ["S", 0.9358, 0.1689, 0.0019], ["S", 0.936, 0.1688, 0.116], ["W", 0.4359, 0.8357, 0.0587], ["S", 0.1036, 0.5042, 0.0034], ["S", 0.1025, 0.5024, 0.1167], ["W", 0.4354, 0.3352, 0.0583], ["S", 0.1017, 0.0021, 0.0015], ["S", 0.1025, 0.002, 0.1159], ["W", 0.6025, 0.6691, 0.0588], ["S", 0.2687, 0.3362, 0.0016], ["S", 0.2696, 0.335, 0.1159], ["W", 0.7692, 0.0023, 0.0588], ["S", 0.4355, 0.6685, 0.0018], ["S", 0.4365, 0.6698, 0.1161], ["W", 0.6027, 0.169, 0.0583], ["S", 0.2687, 0.8346, 0.0016], ["S", 0.2698, 0.8362, 0.1158], ["W", 0.7696, 0.5025, 0.0585], ["S", 0.4353, 0.1683, 0.0012], ["S", 0.4344, 0.1673, 0.1148], ["W", 0.9354, 0.8356, 0.0589], ["S", 0.6027, 0.5026, 0.0015], ["S", 0.6024, 0.5015, 0.1156], ["W", 0.9365, 0.3359, 0.059], ["S", 0.6027, 0.002, 0.0015], ["S", 0.6025, 0.003, 0.1158], ["Si", 0.1715, 0.6826, 0.4434], ["O", 0.4748, 0.6328, 0.7874], ["O", 0.6229, 0.5884, 0.4588], ["Zr", 0.9868, 0.9966, 0.4004], ["O", 0.8232, 0.5233, 0.2314], ["O", 0.057, 0.7315, 0.2721], ["O", 0.8697, 0.6535, 0.6007], ["O", 0.6292, 0.6879, 0.3689], ["Si", 0.416, 0.6866, 0.8339], ["Si", 0.2572, 0.4069, 0.5221], ["O", 0.5983, 0.3204, 0.5899], ["Si", 0.4464, 0.7977, 0.673], ["O", 0.6818, 0.3336, 0.2986], ["O", 0.8054, 0.3542, 0.6828], ["O", 0.9054, 0.3224, 0.4355], ["Si", 0.5379, 0.6267, 0.4184], ["O", 0.9466, 0.7515, 0.7432], ["Zr", 0.7607, 0.4449, 0.6294], ["O", 0.0745, 0.8446, 0.5263], ["O", 0.2958, 0.6567, 0.6722], ["O", 0.8791, 0.0954, 0.3902], ["Si", 0.9729, 0.061, 0.611], ["Si", 0.7103, 0.2045, 0.709], ["Si", 0.0798, 0.7626, 0.7137], ["O", 0.7248, 0.0875, 0.6783], ["O", 0.2013, 0.3708, 0.4669], ["O", 0.9227, 0.1786, 0.6058], ["Zr", 0.9476, 0.2673, 0.7943], ["O", 0.7826, 0.4544, 0.3852], ["Zr", 0.8115, 0.4314, 0.4534], ["Si", 0.0959, 0.1363, 0.8108], ["Si", 0.4301, 0.1602, 0.743], ["Si", 0.1845, 0.8959, 0.2757], ["O", 0.4768, 0.2361, 0.875], ["O", 0.0763, 0.2134, 0.7624], ["O", 0.2925, 0.1394, 0.714], ["O", 0.502, 0.7335, 0.4478], ["O", 0.1705, 0.0367, 0.3776], ["Si", 0.2294, 0.4433, 0.4142], ["O", 0.3919, 0.0453, 0.4135], ["O", 0.2038, 0.577, 0.4122], ["Si", 0.1448, 0.5961, 0.6471], ["O", 0.3919, 0.0258, 0.7775], ["O", 0.5584, 0.7242, 0.8659], ["O", 0.0247, 0.4548, 0.8239], ["O", 0.2927, 0.7551, 0.4848], ["O", 0.572, 0.7693, 0.6531], ["O", 0.6375, 0.1769, 0.3769], ["O", 0.6631, 0.5365, 0.6626], ["O", 0.4672, 0.918, 0.6344], ["O", 0.8034, 0.6347, 0.3138], ["Si", 0.4197, 0.7258, 0.4982], ["Si", 0.8892, 0.6663, 0.2623], ["Si", 0.0027, 0.3488, 0.5932], ["Si", 0.4333, 0.3078, 0.8321], ["O", 0.0374, 0.6225, 0.6816], ["O", 0.8125, 0.2722, 0.2294], ["O", 0.6093, 0.276, 0.461], ["O", 0.3036, 0.1066, 0.6189], ["O", 0.3634, 0.577, 0.525], ["O", 0.5204, 0.8554, 0.5341], ["Si", 0.7459, 0.3218, 0.3492], ["O", 0.0815, 0.428, 0.643], ["O", 0.041, 0.026, 0.4686], ["O", 0.7628, 0.2049, 0.7641], ["O", 0.5938, 0.0351, 0.4622], ["O", 0.9864, 0.1599, 0.8457], ["Si", 0.2052, 0.0587, 0.6658], ["Si", 0.5551, 0.1335, 0.4284], ["Si", 0.117, 0.5055, 0.8747], ["O", 0.5821, 0.2836, 0.2115], ["O", 0.1, 0.6241, 0.9034], ["O", 0.5505, 0.1776, 0.7058], ["Si", 0.7137, 0.6449, 0.5091], ["Si", 0.9278, 0.7959, 0.7983], ["Si", 0.5962, 0.6369, 0.8248], ["O", 0.4643, 0.8596, 0.7281], ["O", 0.9867, 0.7259, 0.8373], ["O", 0.871, 0.7913, 0.2368], ["O", 0.1372, 0.8914, 0.6756], ["O", 0.6798, 0.1045, 0.5581], ["Si", 0.9402, 0.9386, 0.2676], ["O", 0.0268, 0.5938, 0.4748], ["O", 0.2758, 0.9203, 0.3251], ["O", 0.0273, 0.9657, 0.8044], ["O", 0.7584, 0.7256, 0.807], ["O", 0.8619, 0.8943, 0.3221], ["O", 0.8826, 0.7856, 0.4], ["O", 0.1671, 0.7986, 0.4089], ["O", 0.9274, 0.0645, 0.2435], ["O", 0.428, 0.0505, 0.528], ["Si", 0.5541, 0.0174, 0.5197], ["O", 0.0332, 0.0408, 0.5607], ["O", 0.8242, 0.8149, 0.511], ["O", 0.5349, 0.4757, 0.8428], ["O", 0.9056, 0.417, 0.5771], ["O", 0.0776, 0.0916, 0.6559], ["O", 0.3859, 0.8114, 0.8197], ["Zr", 0.6984, 0.6925, 0.6226], ["Si", 0.9931, 0.9299, 0.516], ["O", 0.154, 0.6657, 0.5946], ["O", 0.333, 0.3207, 0.5385], ["Zr", 0.007, 0.6522, 0.5492], ["O", 0.6198, 0.6166, 0.5578], ["O", 0.7996, 0.559, 0.5099], ["Si", 0.7273, 0.3544, 0.2418], ["O", 0.2794, 0.5613, 0.8591], ["O", 0.4841, 0.294, 0.778], ["Si", 0.9433, 0.2619, 0.3871], ["O", 0.2847, 0.9314, 0.2289], ["O", 0.1053, 0.9899, 0.2758], ["O", 0.2584, 0.2233, 0.8301], ["O", 0.1981, 0.7768, 0.7519], ["O", 0.3912, 0.4934, 0.4002], ["O", 0.1134, 0.3249, 0.3788], ["O", 0.1188, 0.3711, 0.5535], ["O", 0.0644, 0.3733, 0.9112], ["Zr", 0.4146, 0.203, 0.562], ["Si", 0.7886, 0.7393, 0.3512], ["Zr", 0.6684, 0.9912, 0.6163], ["O", 0.8879, 0.3121, 0.34], ["Si", 0.3614, 0.868, 0.7684], ["O", 0.8206, 0.9186, 0.6188], ["Si", 0.2536, 0.951, 0.3814], ["H", 0.5668, 0.3396, 0.188], ["H", 0.3645, 0.0244, 0.2248], ["H", 0.891, 0.2925, 0.2503], ["H", 0.8393, 0.0565, 0.234], ["H", 0.9517, 0.6265, 0.8326], ["H", 0.0439, 0.2835, 0.8974], ["H", 0.4144, 0.1388, 0.8825], ["H", 0.093, 0.6969, 0.8861]]}, "definitions": "The barrier for holes is the channel's valence edge less the insulator's, and that for electrons is the insulator's conduction edge less the channel's. By our own rule, the glass's valence edge passes over one filled level for every 20 anions, which in oxides usually puts it 0.2 to 0.7 eV under the highest, and with nitrogen can put it further. Its conduction edge passes over up to as many empty levels that are spread over fewer than ten atoms.", "run_times": ["r²SCAN and HSE06 on the channel in our DFT code, 2 runs (3 to 12 atoms): 22 to 28 s each on 16 vCPUs (AMD EPYC, Intel Xeon).", "melt, quench and vibrations of the glass with PET-MAD, 6 runs (105 atoms): 2,096 to 2,919 s each on 4 vCPUs (AMD EPYC).", "r²SCAN relaxation of the glass in our DFT code, 6 runs (105 atoms): 147 to 298 s each on 16 vCPUs (AMD EPYC, Intel Xeon).", "levels of the glass in our DFT code, once with HSE06 and twice with dielectric-dependent PBE0, 6 runs (105 atoms): 172 to 448 s each on 16 vCPUs (AMD EPYC, Intel Xeon).", "melt and quench of the film with PET-MAD, 16 runs (132 atoms): 1,744 to 2,681 s each on 4 vCPUs (AMD EPYC).", "relaxation of the sheet on the film with PET-MAD and D3, 16 runs (168 atoms): 298 to 774 s each on 4 vCPUs (AMD EPYC, Intel Xeon).", "r²SCAN+rVV10 relaxation of the stack in our DFT code, 16 runs (168 atoms): 59 to 331 s each on 16 vCPUs (AMD EPYC, Intel Xeon)."]}